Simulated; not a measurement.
{"formula": "RbDyGe2I8", "space_group": "P-1", "property": "relaxed structure and formation energy", "method": {"name": "r²SCAN+rVV10", "program": "our DFT code", "known_error": "On layered crystals in our tests, it missed measured formation enthalpies by 0.08 eV per atom and volumes by 1.9% on average. Its competing phases and elements may have used any of our builds. Put on one zero, their energies agreed within 0.13 meV per atom in nine of ten, but about one magnetic run in fifty ended in another state."}, "notes": ["A learned potential took the relaxation's first steps, and DFT finished it. No distortion of lower symmetry was looked for, except any that an order of spins or orbitals brings, so the crystal may be unstable against one.", "The hull is built from a list of measured and predicted phases of these elements, in the same method. Most of those were relaxed by a learned potential and then loosely by DFT, which in a few left the potential's cell as it was.", "A label such as I1 counts that element's sites, in the structure's order.", "Our list of phases has no other structure of this formula, so none was compared.", "Dy is calculated as trivalent, with its 4f electrons held in the core, so their moment and levels are left out. Its PAW file is pslibrary's, regenerated with an added f projector that was set by agreement with VASP.", "Holding 4f in the core leaves false steps in formation energy from one lanthanide to the next. The energy above the hull mostly cancels these steps. A frozen 4f shell overstates the lanthanides' contraction. In our r²SCAN tests against measured cells, insulators' volumes were typically 2% too large with Pr or Nd and 1 to 2% too small with Dy to Tm, against 0.5% too large with Y, La or Lu.", "The gap in r²SCAN+rVV10 is usually too narrow, but the 4f levels that are left out, above all Pr's and Tb's, can really lie inside a wide gap, and make the real one narrower still."], "caution": "Some of these results are doubtful; see the notes after them.", "structure": {"cell": {"a": 6.964, "b": 8.122, "c": 8.874, "alpha": 87.23, "beta": 101.97, "gamma": 82.06}, "sites": [["Rb", "1a", 0, 0, 0], ["Dy", "1b", 0, 0, 0.5], ["Ge", "2i", 0.4719, 0.3861, 0.2354], ["I", "2i", 0.1506, 0.2947, 0.3718], ["I", "2i", 0.2468, 0.7612, 0.3484], ["I", "2i", 0.2549, 0.4053, 0.9446], ["I", "2i", 0.3618, 0.9481, 0.7735]], "relaxed_in": "r²SCAN+rVV10", "before_relaxation": {"source": "a calculated one from the Alexandria database", "space_group": "P-1", "cell": {"a": 7.375, "b": 8.277, "c": 9.838, "alpha": 78.55, "beta": 89.44, "gamma": 75.56}, "sites": [["Rb", "1a", 0, 0, 0], ["Dy", "1b", 0, 0, 0.5], ["Ge", "2i", 0.4277, 0.4045, 0.2207], ["I", "2i", 0.1072, 0.3255, 0.3644], ["I", "2i", 0.2555, 0.7918, 0.3259], ["I", "2i", 0.2971, 0.3857, 0.9677], ["I", "2i", 0.3248, 0.9311, 0.7197]]}}, "values": {"formation_energy_eV_per_atom": -0.903, "energy_above_hull_meV_per_atom": 84, "band_gap_eV": 2.39, "gap_is_direct": false, "least_direct_gap_eV": 2.66, "density_g_per_cm3": 4.82, "volume_Å3_per_atom": 40.4, "magnetic_order_without_4f_moments": "none", "dimensions_of_bonding": 2, "is_polar": false, "nearest_neighbours_Å": {"Ge–I": 2.69, "Dy–I": 2.97, "Rb–I": 3.53}, "neighbours": {"Rb": "8 I (4 at 3.53 to 3.55 and 4 at 4.01 to 4.21 Å) [2 more I at 4.57 Å]", "Dy": "6 I (2 at 2.97, 2 at 3.01 and 2 at 3.08 Å) [DyI₆ octahedron, angles 85 to 95°]", "Ge": "4 I (3 at 2.69 to 2.92 and 1 at 3.31 Å) [GeI₄, with angles of 80, 93, 103 and 163°; 1 more I at 3.52 Å]", "I1": "1 Ge at 2.92 Å, 1 Dy at 3.01 Å and 1 Rb at 4.21 Å", "I2": "1 Dy at 2.97 Å and 1 Rb at 3.55 Å", "I3": "2 Ge at 2.69 and 3.31 Å (100° apart) and 1 Rb at 4.01 Å", "I4": "1 Ge at 2.81 Å, 1 Dy at 3.08 Å and 1 Rb at 3.53 Å"}, "lowest_mixture_of_other_formulas": [{"formula": "RbGeI3", "space_group": "P2_12_12_1", "share_of_atoms": 0.417, "formation_energy_eV_per_atom": -0.89, "structure_is_from": "the Materials Project"}, {"formula": "DyI3", "space_group": "R-3", "share_of_atoms": 0.333, "formation_energy_eV_per_atom": -1.617, "structure_is_by_analogy": true}, {"formula": "GeI2", "space_group": "R-3m", "share_of_atoms": 0.25, "formation_energy_eV_per_atom": -0.307, "structure_is_from": "the Materials Project"}], "energy_above_that_mixture_meV_per_atom": 84}, "notes_on_the_results": {"notes": ["The crystal's relaxation moved far from the starting structure.", "Through its 6 I, Dy shares corners with 4 Ge. Through its 4 I, Ge shares an edge with 1 Ge, and corners with 2 Dy. That count leaves out Rb.", "The strongest bonds, judged by their lengths, form layers, and the shortest contact between those is Ge–I at 3.31 Å.", "The formation energy is relative to bcc Rb, hcp Dy (taken without spin, though weak 5d moments would lower that metal by about 20 meV per atom in r²SCAN with 4f frozen), diamond Ge and solid I₂.", "No moments survive from a start with parallel spins.", "The band gap is indirect, from Γ to the zone-boundary point k = (0.5, 0.5, −0.5). The least direct gap lies at the zone-boundary point k = (0.5, 0, 0). The calculation leaves out spin–orbit coupling, which may narrow its gap. In our tests on 207 iodides, it took 0.2 eV off the gap in the median, and up to 0.5. Here k is in the reciprocal axes of the conventional cell.", "A further run with spin–orbit coupling gave no result, since in it the electrons did not reach self-consistency."]}, "run_times": {"relaxation_and_ground_state": ["The learned potential PET-OMat, first guess at the structure, which DFT may not use (12 atoms): 12 s on 4 vCPUs (Intel Xeon).", "Our DFT code, r²SCAN+rVV10 single point (12 atoms, 18 k-points, spin-polarised): 8 s on 16 vCPUs (Intel Xeon).", "Our DFT code, r²SCAN+rVV10 relaxation, 3 runs (12 atoms): from 10 s (90 k-points, 2 steps) to 28 s (24 k-points, 6 steps) on 16 vCPUs, summing to 51 s.", "Our DFT code, r²SCAN+rVV10 single point with band energies, 2 runs (12 atoms, 24 k-points): 9 s (bands at 59 k-points) and 12 s (bands at 93 k-points) on 16 vCPUs (AMD EPYC)."]}}